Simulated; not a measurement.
{"formula": "SrIn(BF4)F2", "space_group": "P1", "property": "Raman spectrum", "method": {"name": "harmonic modes at Γ, from force constants by displacements in r²SCAN+rVV10, and Born charges and Raman tensors by perturbation theory in r²SCAN, with Placzek's formula for a powder's areas at 532 nm and 300 K, off resonance", "program": "The DFT code, with our own scripts for the modes, their symmetries and their areas", "known_error": "In our tests on 40 insulators, half of 110 measured Raman lines were met within 1.4%, and nine in ten within 7%; the line of largest area was the one that is measured strongest in 8 of 10 crystals (whose spectra we took from memory), and no efficiency was set against a measured one."}, "notes": ["Strongest means of largest area. Widths aren't calculated, and a narrow line may stand taller.", "Only a few kinds of bond are examined in naming a mode's motion, so it may also stretch others.", "Stability away from Γ wasn't calculated.", "The remaining notes are on the crystal's structure and ground state.", "The gap of a halide in r²SCAN+rVV10 is typically 25 to 35% too narrow, by our tests."], "caution": "Some of these results are doubtful; see the notes after them.", "values": {"lines_allowed_by_symmetry": 24, "strongest_line_cm-1": 774, "strongest_line_percent_of_area": 17, "strongest_line_efficiency_1e-9_per_cm_per_sr": 9.6, "total_efficiency_1e-9_per_cm_per_sr": 57, "lines": [{"frequency_cm-1": 44, "symmetry": "A", "area_percent_of_strongest": null, "kinetic_energy_and_motion": "In 63%, F 26%"}, {"frequency_cm-1": 62, "symmetry": "A", "area_percent_of_strongest": 57, "kinetic_energy_and_motion": "F 71%, In 21%"}, {"frequency_cm-1": 81, "symmetry": "A", "area_percent_of_strongest": 57, "kinetic_energy_and_motion": "F 40%, Sr 30%, In 28%"}, {"frequency_cm-1": 84, "symmetry": "A", "area_percent_of_strongest": 89, "kinetic_energy_and_motion": "F 51%, In 38%"}, {"frequency_cm-1": 99, "symmetry": "A", "area_percent_of_strongest": 14, "kinetic_energy_and_motion": "F 83%"}, {"frequency_cm-1": 105, "symmetry": "A", "area_percent_of_strongest": 26, "kinetic_energy_and_motion": "F 84%"}, {"frequency_cm-1": 110, "symmetry": "A", "area_percent_of_strongest": 23, "kinetic_energy_and_motion": "F 76%, Sr 16%"}, {"frequency_cm-1": 140, "symmetry": "A", "area_percent_of_strongest": 33, "kinetic_energy_and_motion": "F 64%, Sr 29%"}, {"frequency_cm-1": 154, "symmetry": "A", "area_percent_of_strongest": 11, "kinetic_energy_and_motion": "F 86%; turns BF₄ groups"}, {"frequency_cm-1": 167, "symmetry": "A", "area_percent_of_strongest": 20, "kinetic_energy_and_motion": "F 83%"}, {"frequency_cm-1": 177, "symmetry": "A", "area_percent_of_strongest": 9, "kinetic_energy_and_motion": "F 68%, Sr 28%"}, {"frequency_cm-1": 197, "symmetry": "A", "area_percent_of_strongest": 30, "kinetic_energy_and_motion": "F 85%"}, {"frequency_cm-1": 218, "symmetry": "A", "area_percent_of_strongest": 24, "kinetic_energy_and_motion": "F 65%, Sr 23%"}, {"frequency_cm-1": 305, "symmetry": "A", "area_percent_of_strongest": 21, "kinetic_energy_and_motion": "F 86%"}, {"frequency_cm-1": 351, "symmetry": "A", "area_percent_of_strongest": 12, "kinetic_energy_and_motion": "F 100%; bends BF₄ groups"}, {"frequency_cm-1": 376, "symmetry": "A", "area_percent_of_strongest": 10, "kinetic_energy_and_motion": "F 100%; bends BF₄ groups"}, {"frequency_cm-1": 387, "symmetry": "A", "area_percent_of_strongest": 27, "kinetic_energy_and_motion": "F 91%; stretches In–F"}, {"frequency_cm-1": 516, "symmetry": "A", "area_percent_of_strongest": 7, "kinetic_energy_and_motion": "F 92%; bends BF₄ groups"}, {"frequency_cm-1": 531, "symmetry": "A", "area_percent_of_strongest": 8, "kinetic_energy_and_motion": "F 92%; bends BF₄ groups"}, {"frequency_cm-1": 539, "symmetry": "A", "area_percent_of_strongest": 7, "kinetic_energy_and_motion": "F 92%; bends BF₄ groups"}, {"frequency_cm-1": 774, "symmetry": "A", "area_percent_of_strongest": 100, "kinetic_energy_and_motion": "F 97%; stretches B–F symmetrically"}, {"frequency_cm-1": 975, "symmetry": "A", "area_percent_of_strongest": 7, "kinetic_energy_and_motion": "B 79%, F 21%; stretches B–F antisymmetrically"}, {"frequency_cm-1": 1082, "symmetry": "A", "area_percent_of_strongest": 5, "kinetic_energy_and_motion": "B 78%, F 22%; stretches B–F antisymmetrically"}, {"frequency_cm-1": 1114, "symmetry": "A", "area_percent_of_strongest": 4, "kinetic_energy_and_motion": "B 80%, F 20%; stretches B–F antisymmetrically"}], "optical_modes_by_where_symmetry_allows_them": {"Raman and infrared": "24A"}, "mean_electronic_permittivity": 2.37}, "structure": {"cell": {"a": 4.458, "b": 4.981, "c": 7.301, "alpha": 77.49, "beta": 75.35, "gamma": 77.27}, "sites": [["Sr", "1a", 0, 0, 0], ["In", "1a", 0.6088, 0.6736, 0.6306], ["B", "1a", 0.2712, 0.3758, 0.2059], ["F", "1a", 0.1149, 0.6022, 0.296], ["F", "1a", 0.2186, 0.4452, 0.0139], ["F", "1a", 0.154, 0.1328, 0.2919], ["F", "1a", 0.5691, 0.8795, 0.9138], ["F", "1a", 0.5938, 0.3318, 0.1966], ["F", "1a", 0.9627, 0.3489, 0.7319]], "relaxed_in": "r²SCAN+rVV10", "starting_structure": "a calculated one from the Alexandria database"}, "ground_state": {"method": "r²SCAN+rVV10", "program": "dft", "energy_above_hull_meV_per_atom": 127, "magnetic_order": "none"}, "notes_on_the_results": {"notes": ["Its lines under 50 cm⁻¹ aren't counted among the strongest, in the shares or in the efficiencies. They lie close to the laser's own line, and their areas go nearly as the inverse square of an unsure frequency. As calculated, and in percent of the strongest line above 50 cm⁻¹, the area is 238 at 44 cm⁻¹.", "The line at 84 cm⁻¹ is 89% as strong as the strongest, so a small error could make them change places.", "In the vibration at 774 cm⁻¹, with the largest move of an atom taken as 0.1 Å, the first-order changes of length include +0.08 to +0.14 Å for B–F (1.38 to 1.44 Å long, and changing most at 1.44) and −0.06 to 0.00 Å for Sr–F (2.33 to 2.71 Å long, and changing most at 2.54).", "For the three strongest lines above 50 cm⁻¹, the sites with at least 15% of the kinetic energy are: F2 (26%), F5 (24%), F1 (23%) and F3 (23%) in the A line at 774 cm⁻¹; In (38%) and F6 (17%) in the A line at 84 cm⁻¹; Sr (30%), In (28%) and F5 (17%) in the A line at 81 cm⁻¹. An element's sites are numbered in the structure's order.", "Polar modes are given at their transverse frequencies, with only the Raman area that is scattered within about 15 cm⁻¹ of those. Their longitudinal and oblique waves scatter at other frequencies, up to 1162 cm⁻¹, and are left out of the lines, the total and the shares.", "The remaining notes are on the crystal's structure and ground state.", "The crystal's relaxation moved far from the starting structure."]}, "run_times": {"this_property": ["r²SCAN+rVV10 finite-difference Γ-point phonons with their ground state (9 atoms, 75 k-points): 1.9 min on 16 vCPUs (Intel Xeon).", "r²SCAN DFPT permittivity and Born charges with their ground state (9 atoms, 75 k-points, further k-points of its own for the field's response): 21 s on 16 vCPUs (Intel Xeon).", "r²SCAN DFPT Raman tensors and χ⁽²⁾ with their ground state (9 atoms, 48 k-points, 120-point k-mesh for the density and further k-points of its own for the field's response): 2.9 min on 16 vCPUs (Intel Xeon).", "Together these used 81 vCPU-minutes."]}}